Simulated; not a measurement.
{"formula": "Mn2C", "space_group": "Pnnm", "property": "plasma frequency and Fermi velocity", "method": {"name": "r²SCAN", "program": "The DFT code and BoltzTraP2 26.3.1", "known_error": "In our tests on 28 metals, its plasma frequencies missed the measured ones by 13% in the median and were mostly too high, most of all in the magnets Fe and FeSn, at 1.7 and 2.6 times the measured."}, "notes": ["BoltzTraP2 interpolated the bands from 520 irreducible k-points. The sums over the Fermi surface are at 300 K, without spin–orbit coupling. The plasma frequency is Drude's, unscreened. All electrons are taken to have one mean free path λ, which isn't calculated. Correlations that make electrons heavier are left out.", "These are the figures of the magnetic order that is given, and can change much with that order.", "The remaining notes are on the crystal's structure and ground state.", "r²SCAN can give a metal moments that are too large, or that the real one lacks, and can choose the wrong order."], "structure": {"cell": {"a": 4.606, "b": 4.713, "c": 2.92}, "sites": [["Mn", "4g", 0.287, 0.3119, 0], ["C", "2a", 0, 0, 0]], "relaxed_in": "r²SCAN", "starting_structure": "a calculated one, made by putting other elements into a structure from the Materials Project or the Crystallography Open Database and relaxing it with the learned potential PET-OMat"}, "values": {"plasma_frequency_eV": 4.32, "rms_fermi_velocity_1e5_m_per_s": 4.1, "resistivity_times_mean_free_path_1e-16_ohm_m2": 11.3, "lowest_plasma_frequency_eV": 4.02, "highest_plasma_frequency_eV": 4.55, "resistivity_times_mean_free_path_along_best_axis_1e-16_ohm_m2": 10.9, "resistivity_times_mean_free_path_along_worst_axis_1e-16_ohm_m2": 12.0, "spin_polarisation_of_current_percent": 14}, "ground_state": {"method": "r²SCAN", "program": "dft", "energy_above_hull_meV_per_atom": 0, "magnetic_order": "ferromagnetic"}, "notes_on_the_results": {"notes": ["The plasma frequency is 4.55 eV along b, 4.38 along a and 4.02 along c, with a root mean square of 4.32.", "The resistivity times λ is 10.9 × 10⁻¹⁶ Ω m² along b, 11.2 along c and 12.0 along a, with a harmonic mean of 11.3.", "The mean plasma frequency is 3.27 eV for the majority spin and 2.83 eV for the minority spin, which add in squares. In these sums the two spins have 0.19 and 0.25 states per eV and atom, with root-mean-square velocities of 4.71 and 3.57 × 10⁵ m/s. With one relaxation time, the current's spin polarisation is 14%, in favour of the majority spin."]}, "run_times": {"this_property": ["r²SCAN single point with band energies, 3 runs (6 atoms, 1,344 k-points, spin-polarised): from 12 s (bands at 192 k-points) to 15 s (bands at 520 k-points) on 16 vCPUs (AMD EPYC), summing to 41 s.", "BoltzTraP2, band interpolation and Boltzmann transport, 2 runs (6 atoms, 8 bands): 6 s (192 irreducible k-points) and 7 s (520 irreducible k-points) on 4 vCPUs (Intel Xeon).", "Together these used 12 vCPU-minutes."]}}